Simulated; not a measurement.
{"formula": "Ag3Bi3TiS8", "space_group": "R-3m", "property": "effective masses", "method": {"name": "r²SCAN without spin–orbit coupling or phonons, as the bare bands' conductivity masses, averaged over each edge's carriers at 300 K", "program": "The DFT code and BoltzTraP2 26.3.1", "known_error": "Without spin–orbit coupling, masses in compounds of Tl, Pb, Bi, Po or At can be far off, and in our tests on two lead chalcogenides were about four times the measured ones or more."}, "notes": ["A carrier's mass is the harmonic mean over directions.", "The distance to the next band is the least at one k-point, among the states within 0.1 eV of the edge.", "Spin–orbit coupling on its heavy atoms can change the masses markedly.", "Coordinates of k are in the reciprocal axes of the conventional cell.", "The remaining notes are on the crystal's structure and ground state.", "r²SCAN puts Cu's and Ag's filled d levels too high, so such a compound's gap is typically 0.6 to 1.1 eV too narrow, and can close."], "caution": "Some of these results are doubtful; see the notes after them.", "values": {"electron_mass_mₑ": 2.1, "electron_masses_by_direction_mₑ": {"in the ab plane": 1.9, "along c": 2.9}, "electron_density_of_states_mass_mₑ": 6.4, "effective_density_of_conduction_states_at_300_K_per_cm3": 4.1e+20, "conduction_bottom_at": "zone-boundary point k = (0.5, 0, 0.5)", "distance_to_the_next_conduction_band_eV": 0.02, "hole_mass_mₑ": 0.26, "hole_masses_by_direction_mₑ": {"in the ab plane": 0.2, "along c": 0.55}, "hole_density_of_states_mass_mₑ": 0.68, "effective_density_of_valence_states_at_300_K_per_cm3": 1.4e+19, "valence_top_at": "zone-boundary point k = (0, 0.5, 1)", "distance_to_the_next_valence_band_eV": 0.21}, "structure": {"cell": {"a": 7.88, "c": 19.103}, "sites": [["Ag", "9d", 0.5, 0, 0.5], ["Bi", "9e", 0.5, 0, 0], ["Ti", "3a", 0, 0, 0], ["S", "6c", 0, 0, 0.2455], ["S", "18h", 0.1483, 0.8517, 0.0756]], "relaxed_in": "r²SCAN", "starting_structure": "a calculated one from the Alexandria database"}, "ground_state": {"method": "r²SCAN", "program": "dft", "energy_above_hull_meV_per_atom": 30, "magnetic_order": "none"}, "notes_on_the_results": {"notes": ["A check of the slopes at some points suggests that the interpolation makes the electrons about 9% too heavy."]}, "run_times": {"this_property": ["r²SCAN single point with band energies (15 atoms, 4×4×4 k-mesh, bands at 28 k-points): 18 s on 4 vCPUs (AMD EPYC).", "r²SCAN single point with band energies, 5 runs (15 atoms, 4×4×4 k-mesh): from 13 s (bands at 262 k-points) to 21 s (bands at 320 k-points) on 16 vCPUs (AMD EPYC), summing to 90 s.", "BoltzTraP2, band interpolation and Boltzmann transport (15 atoms, 5 bands, 694 irreducible k-points): 26 s on 4 vCPUs (AMD EPYC).", "Together these used 27 vCPU-minutes."]}}